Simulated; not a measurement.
{"formula": "InP3O9", "space_group": "Cc", "property": "surface energy and band edges", "of": {"face": "(2 0 -1)", "terminations": ["O, with P at 0.57 Å, half a plane of O at 0.66 Å and O at 0.80 Å beneath it as cut", "half a plane of O, with O at 1.02 Å beneath it as cut"]}, "method": {"name": "r²SCAN on a slab", "program": "dft"}, "notes": ["The cut isn't flat, but goes round some atoms.", "The cut breaks 5.9 In–O (2.12 to 2.15 Å) and 2.0 P–O (1.60 Å) bonds per nm², for the two new faces together.", "The slab's two sides differ, so its energy and stress are their means, and any pair of numbers is in the order of the terminations.", "The slab is bare and stoichiometric. A learned potential (PET-OMat) chose its cut.", "The remaining notes are on the crystal's structure and ground state.", "The gap in r²SCAN is typically 20 to 30% too narrow, by our tests."], "caution": "Some of these results are doubtful; see the notes after them.", "values": {"mean_surface_energy_J_per_m2": null, "ionisation_energy_eV": null, "electron_affinity_eV": null}, "structure": {"cell": {"a": 13.616, "b": 6.611, "c": 9.703, "beta": 127.56}, "sites": [["In", "4a", 0, 0.2352, 0], ["P", "4a", 0.1447, 0.1045, 0.8289], ["P", "4a", 0.2438, 0.4291, 0.7293], ["P", "4a", 0.355, 0.0835, 0.671], ["O", "4a", 0.0367, 0.1198, 0.831], ["O", "4a", 0.1359, 0.0478, 0.2086], ["O", "4a", 0.1605, 0.4167, 0.0973], ["O", "4a", 0.1685, 0.3211, 0.785], ["O", "4a", 0.2599, 0.2599, 0.6267], ["O", "4a", 0.27, 0.073, 0.0189], ["O", "4a", 0.3661, 0.4944, 0.8902], ["O", "4a", 0.397, 0.0142, 0.3372], ["O", "4a", 0.4523, 0.1621, 0.6598]], "relaxed_in": "r²SCAN", "starting_structure": "a calculated one from the Materials Project", "slab": {"atoms": 78, "thickness_A": 20.3, "surface_cell": {"a": 6.61, "b": 8.42, "gamma": 113.1}}}, "ground_state": {"method": "r²SCAN", "program": "dft", "energy_above_hull_meV_per_atom": 0, "magnetic_order": "none"}, "notes_on_the_results": {"notes": ["As cut, the slab has an electric field inside, from a polar cut or from charge that passes between its sides, and it wasn't relaxed. Another termination of this face needn't have one. Such a field tilts a slab's levels, and makes its energy depend on its thickness. So its figures are unreliable, and none is given as a value."], "on_the_method": {"known_error": "None applies, since it gives no value."}}, "run_times": {"this_property": ["The learned potential PET-OMat, first guess at the structure, which DFT may not use (26 atoms): 17 s on 4 vCPUs (AMD EPYC).", "The learned potential PET-OMat, screening and relaxations of candidate slabs, 7 runs: from 2.4 min (at most 128 atoms, 1 face) to 16 min (at most 128 atoms, 12 faces) on 16 vCPUs, summing to 44 min.", "r²SCAN single point, 25 runs: from 24 s (26 atoms, 120 k-points) to 8.1 min (130 atoms, 35 k-points, cell with vacuum) on 16 vCPUs, summing to 66 min.", "r²SCAN single point, 6 runs (26 atoms): from 40 s (45 k-points) to 53 s (48 k-points) on 4 vCPUs (AMD EPYC), summing to 4.6 min.", "r²SCAN single point (156 atoms, 40 k-points, cell with vacuum): 9.3 min on 32 vCPUs (AMD EPYC).", "r²SCAN relaxation in a fixed cell, 3 runs (cell with vacuum): from 82 s (78 atoms, 4 k-points, 13 steps) to 6.6 min (130 atoms, 15 k-points, 5 steps) on 16 vCPUs (AMD EPYC), summing to 11 min.", "r²SCAN single point with band energies (130 atoms, 35 k-points, bands at 17 k-points, cell with vacuum): 9.8 min on 16 vCPUs (AMD EPYC).", "r²SCAN single point with band energies, 2 runs (26 atoms, bands at 1 k-point): 19 s (30 k-points) and 21 s (18 k-points) on 4 vCPUs (AMD EPYC).", "HSE06 single point with band energies (26 atoms, 18 k-points, bands at 2 k-points): 32 s on 16 vCPUs (AMD EPYC).", "HSE06 single point (78 atoms, 6 k-points, cell with vacuum): 1.8 h on 16 vCPUs (Intel Xeon).", "Together these used 69 vCPU-hours.", "These runs were for 7 cuts of its faces together."]}}